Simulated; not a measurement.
{"formula": "Ni14GaAs", "space_group": "P4/mmm", "property": "band gap", "method": {"name": "HSE06, without phonons or spin–orbit coupling", "program": "dft", "known_error": "In our tests HSE06 closed several narrow gaps, of up to 0.3 eV, and an optical one of 0.75 eV. A zero can also be false where the real crystal has a lower symmetry."}, "notes": ["The run keeps the crystal's symmetry, so it could miss a gap that needs orbitals or charges to order.", "The remaining notes are on the crystal's structure and ground state.", "r²SCAN can give a metal moments that are too large, or that the real one lacks, and can choose the wrong order."], "caution": "The crystal's structure or ground state is in some doubt; see the notes after the results.", "values": {"band_gap_eV": 0.0}, "structure": {"cell": {"a": 4.978, "c": 7.002}, "sites": [["Ni", "1a", 0, 0, 0], ["Ni", "1c", 0.5, 0.5, 0], ["Ni", "2e", 0, 0.5, 0.5], ["Ni", "2f", 0, 0.5, 0], ["Ni", "8r", 0.2501, 0.2501, 0.2445], ["Ga", "1b", 0, 0, 0.5], ["As", "1d", 0.5, 0.5, 0.5]], "relaxed_in": "r²SCAN", "starting_structure": "a calculated one from the Alexandria database"}, "ground_state": {"method": "r²SCAN", "program": "dft", "energy_above_hull_meV_per_atom": 45, "band_gap_eV": 0.0, "magnetic_order": "ferromagnetic", "kind_of_order_is_decided_in_this_method": false}, "notes_on_the_results": {"notes": ["Neither spin has a gap at the Fermi level in HSE06.", "HSE06's result is from a start with a U on the d or f orbitals (but none in the result), which ends 20 meV per atom below the usual start, with no atom moved.", "The remaining notes are on the crystal's structure and ground state.", "The magnetic order is undecided, since the lowest states are too close to rank with confidence."]}, "run_times": {"this_property": ["HSE06 single point with band energies, 2 runs (16 atoms, 108 k-points, bands at 11 k-points, spin-polarised): 12 to 19 min each on 16 vCPUs (AMD EPYC).", "HSE06 single point (16 atoms, 108 k-points, spin-polarised): 30 min on 16 vCPUs (Intel Xeon).", "Together these used 16 vCPU-hours."]}}